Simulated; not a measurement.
{"formula": "K3Y(BO3)2", "space_group": "Pnnm", "property": "Seebeck coefficient against doping and temperature", "of": {"carriers": "electrons"}, "method": {"name": "Boltzmann equation at a constant relaxation time, on HSE06's bands with spin–orbit coupling, as our own script fitted them to its levels and r²SCAN's", "program": "The DFT code and BoltzTraP2 26.3.1", "known_error": "In our only tests with gaps over 1 eV in r²SCAN, on three oxides and TiCoSb, whose gaps reach 2.2 eV, it fell short of all 14 measured coefficients, typically by a third. Our checks add no k-points between the lines that a note describes, so a value can occasionally be off by several times what they show, above all where many bands cross near an edge, as in a supercell."}, "notes": ["Each mass is that of one parabolic band with as many electrons and the same conductivity or Seebeck coefficient.", "The values without an axis are for grains of all orientations side by side.", "While one sign of carrier conducts, the coefficient depends on how the relaxation time changes with energy, and not on its length. The second set of values has scattering in proportion to the density of states, which in doped crystals missed measurements by more, nearly always falling short, and sometimes had the wrong sign.", "The highest power factor is sought among the dopings of 10¹⁷ to 10²¹ per cm³ that give the coefficient the carriers' own sign, and leave the Fermi level within 0.5 eV of the gap.", "Doping only moves the Fermi level in the static crystal's bands, which is crude at 10²¹ per cm³. Phonon drag and polarons are left out, and whether the crystal can be so doped or so heated isn't calculated.", "The remaining notes are on the crystal's structure and ground state.", "The gap in r²SCAN is typically 20 to 30% too narrow, by our tests."], "values": {"net_doping_per_cm3": [1e+18, 1e+19, 1e+20, 1e+21], "seebeck_coefficient_microvolt_per_K": {"300 K": [-420, -228, -77, null], "600 K": [-510, -314, -136, null], "900 K": [-564, -367, -180, null]}, "seebeck_coefficient_with_scattering_by_density_of_states_microvolt_per_K": {"300 K": [-376, -187, -51, null], "600 K": [-464, -269, -99, null], "900 K": [-515, -319, -137, null]}, "seebeck_coefficient_by_axis_microvolt_per_K": {"a": {"300 K": [-421, -228, -77, null], "600 K": [-511, -315, -137, null], "900 K": [-565, -368, -181, null]}, "b": {"300 K": [null, null, -76, null], "600 K": [-509, -313, -135, null], "900 K": [-562, -365, -179, null]}, "c": {"300 K": [-420, -228, -77, null], "600 K": [-510, -314, -136, null], "900 K": [-564, -367, -180, null]}}, "conductivity_over_relaxation_time_1e18_per_ohm_m_s": {"300 K": [0.05, 0.5, 4.9, null], "600 K": [0.049, 0.49, 4.8, null], "900 K": [0.048, 0.48, 4.7, null]}, "conductivity_over_relaxation_time_by_axis_1e18_per_ohm_m_s": {"a": {"300 K": [0.067, 0.66, 6.5, null], "600 K": [0.065, 0.65, 6.4, null], "900 K": [0.064, 0.64, 6.3, null]}, "b": {"300 K": [null, null, 4.1, null], "600 K": [0.041, 0.41, 4.0, null], "900 K": [0.04, 0.4, 3.9, null]}, "c": {"300 K": [0.042, 0.42, 4.0, null], "600 K": [0.041, 0.41, 4.0, null], "900 K": [0.04, 0.4, 3.9, null]}}, "fermi_level_above_the_conduction_band_bottom_eV": {"300 K": [-0.06, 0.01, 0.13, null], "600 K": [-0.18, -0.05, 0.12, null], "900 K": [-0.31, -0.13, 0.09, null]}, "conductivity_mass_in_electron_masses": {"300 K": [0.56, 0.56, 0.58, null], "600 K": [0.57, 0.57, 0.59, null], "900 K": [0.59, 0.59, 0.6, null]}, "seebeck_mass_in_electron_masses": {"300 K": [0.57, 0.57, 0.57, null], "600 K": [0.57, 0.57, 0.58, null], "900 K": [0.57, 0.58, 0.58, null]}, "highest_power_factor_over_relaxation_time_1e10_W_per_m_K2_s": {"300 K": 3.2, "600 K": 8.9, "900 K": 16}, "doping_at_that_power_factor_per_cm3": {"300 K": 4e+19, "600 K": 1e+20, "900 K": 2e+20}, "seebeck_coefficient_at_that_power_factor_microvolt_per_K": {"300 K": -132, "600 K": -134, "900 K": -132}, "gap_of_these_bands_eV": 4.87}, "structure": {"cell": {"a": 6.8, "b": 9.366, "c": 5.533}, "sites": [["K", "2a", 0, 0, 0], ["K", "4g", 0.2286, 0.3322, 0], ["Y", "2d", 0, 0.5, 0.5], ["B", "4g", 0.2366, 0.666, 0], ["O", "4g", 0.3071, 0.8046, 0], ["O", "8h", 0.2002, 0.5968, 0.2164]], "relaxed_in": "r²SCAN", "starting_structure": "a calculated one from the Materials Project"}, "ground_state": {"method": "r²SCAN", "program": "dft", "energy_above_hull_meV_per_atom": 0, "magnetic_order": "none"}, "notes_on_the_results": {"notes": ["The bands are r²SCAN's, corrected by a fit to HSE06's own levels at 36 k-points. Near the edges the fit misses a point that is left out of it by about 1 meV, on average.", "The bands have a gap of 4.87 eV, against a gap of 3.75 eV in r²SCAN with spin–orbit coupling.", "Within 0.3 eV of their bottom, the conduction bands have minima at Γ (one valley).", "The sums count the calculated bands' states within 1.2 eV of the band edges, with BoltzTraP2's limit on the Fermi function's argument (fd._FD_XMAX) set to 60. For the second set, our script finds the mean squared velocity at each energy in bins of 0.005 meV, on up to eight randomly shifted k-meshes.", "BoltzTraP2 interpolated the bands from 302 k-points that symmetry leaves distinct, and misses further points near the edges by about 1 meV. The crystal's lattice planes lie up to 9.4 Å apart, so each k-point near a band edge was put on a line of 12 across the zone, at right angles to those planes. As a check, the sums were repeated with lines of half as many, and with a Fourier series that is smoother from one line to the next, each time with other random shifts. That changes the given tables of Seebeck coefficients and conductivities by 4% or less, with a coefficient's size taken as at least 86 μV/K and at most 500. Any that it changes by over 5%, or doesn't give, is null, as is an axis's coefficient wherever its conductivity is. So is any mass or power factor that rests on one, or itself changes by over 10%, or whose best doping isn't settled.", "A Seebeck coefficient is also null where the Fermi level would lie over 0.5 eV beyond the gap, which wasn't calculated."]}, "run_times": {"this_property": ["r²SCAN+SOC single point with band energies, 4 runs (24 atoms, 36 k-points): from 15 s (bands at 6 k-points) to 53 s (bands at 78 k-points) on 16 vCPUs (AMD EPYC), summing to 2.0 min.", "Gaussian-process model of a hybrid's correction to the bands, 3 runs: 1 s each on 4 vCPUs (Intel Xeon), summing to 3 s.", "HSE06+SOC single point with band energies, 3 runs (24 atoms, 12 k-points, light settings): from 57 s (bands at 9 k-points) to 79 s (bands at 12 k-points) on 32 vCPUs (AMD EPYC), summing to 3.2 min.", "r²SCAN+SOC single point with band energies, 2 runs (24 atoms, 36 k-points): 73 s (bands at 98 k-points) and 2.4 min (bands at 97 k-points) on 16 vCPUs (Intel Xeon).", "BoltzTraP2, band interpolation and Boltzmann transport, 3 runs (24 atoms, 10 bands): from 8 s (204 irreducible k-points) to 11 s (302 irreducible k-points) on 4 vCPUs (AMD EPYC), summing to 29 s.", "BoltzTraP2, band interpolation and search for valleys (24 atoms, 10 bands, 113 irreducible k-points): 2 s on 4 vCPUs (AMD EPYC).", "Together these used 3.3 vCPU-hours."]}}